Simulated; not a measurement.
{"formula": "BiAlRuO6", "space_group": "P4_2nm", "property": "magnetic ground state among collinear orders", "method": {"name": "r²SCAN", "program": "dft", "known_error": "On insulators without a U in our tests, it told rightly whether a magnet has a net moment or is an antiferromagnet in 124 of 135, missed measured ordered moments by 0.4 μB on average, and gave an order to 9 of 22 that really have none. Its competing phases and elements may have used any of our builds. Put on one zero, their energies agreed within 0.13 meV per atom in nine of ten, but about one magnetic run in fifty ended in another state."}, "notes": ["The moments are spins alone, and a site's is that within a sphere whose radius is about 0.4 of its atom's shortest bond. That holds only a third to three quarters of a 4d or 5d ion's spin.", "A label such as O1 counts that element's sites, in the structure's order.", "The values with spin–orbit coupling rest on a further run, with no atom moved and the spins started along c. All the others leave it out.", "The magnetic orders were compared without spin–orbit coupling, which is strong on Ru, and can change which is lowest."], "caution": "Some of these results are doubtful; see the notes after them.", "values": {"magnetic_order": "antiferromagnetic", "kind_of_order_is_decided_in_this_method": true, "net_moment_μB_per_formula_unit": 0.0, "site_moments_μB": {"Ru": [1.15, -1.15], "O1": [0.07, -0.07], "O2": [0.06, -0.06], "O3": [0.08, -0.08]}, "with_spin_orbit": {"sizes_of_spin_moments_μB": {"Ru": 1.14}}, "without_it_on_the_same_k_points": {"sizes_of_spin_moments_μB": {"Ru": 1.15}}, "list_of_orders": [{"order": "the ground state's order (spins opposed in all of the Ru–Ru pairs at 4.63 Å and half at 5.70 Å)", "energy_meV_per_magnetic_atom": -16.9}, {"order": "spins opposed in half of the Ru–Ru pairs at 4.63 Å and half at 5.70 Å", "energy_meV_per_magnetic_atom": -7.4}, {"order": "parallel spins", "energy_meV_per_magnetic_atom": 0}, {"order": "spins opposed in none of the Ru–Ru pairs at 4.63 Å and half at 5.70 Å", "energy_meV_per_magnetic_atom": 1.3}]}, "structure": {"cell": {"a": 4.628, "c": 9.343}, "sites": [["Bi", "2a", 0, 0, 0], ["Al", "2a", 0, 0, 0.3321], ["Ru", "2a", 0, 0, 0.6661], ["O", "4c", 0.177, 0.177, 0.4933], ["O", "4c", 0.1995, 0.1995, 0.1801], ["O", "4c", 0.2031, 0.2031, 0.82]], "relaxed_in": "r²SCAN", "starting_structure": "a calculated one from the Alexandria database"}, "ground_state": {"method": "r²SCAN", "program": "dft", "energy_above_hull_meV_per_atom": 53}, "notes_on_the_results": {"notes": ["By their coarse meshes of k-points, the list's energies can be several meV off.", "Spins are opposed in all of the Ru–Ru pairs at 4.63 Å and in half at 5.70 Å. The spins form (111) layers 1.5 Å apart, two up and two down.", "This is the lowest state found from eight collinear starts. The list's distances and energies, per Ru, are from rougher runs with fewer k-points, on the structure relaxed from parallel spins. With the full k-points, and relaxed only where that promised a gain, this state lies 16.9 meV per Ru below parallel spins. Relaxing this order promised next to no gain, so its structure is the one to which the parallel start relaxed. The list leaves out further states, from −8.3 up.", "The ground state's band edges weren't searched for again with spin–orbit coupling, so its gap with that may be too wide.", "Without a U, the gap in r²SCAN of a compound with moments on an open d shell can be several times too narrow."]}}